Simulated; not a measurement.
{"series": "The ions of HfCpₙF2, in the gas", "what_changes": "the number of Cp ligands, n", "about": "These values are gathered from the members' own records, and the series may have further members that aren't given here. A pair of members is compared in the methods that have both. The methods disagree on it if two put it in opposite orders, each by more than any stated margin, and it's otherwise too close to tell if one is within that margin. Signs are counted likewise. A percentage is null where the mean size is within the margin. Agreement between methods doesn't show that they're right.", "quantities": [{"quantity": "the vertical ionisation energy, in eV", "methods_and_checks": ["Single points in PySCF, in a triple-zeta basis with diffuse functions (quadruple zeta for CCSD(T)), on ωB97X-D3(BJ) structures, with a shared spin–orbit shift and, unless the value is vertical, zero-point energy. A member may never have been made. The check that follows covers only the members that are marked as within it. On 24 measured vertical ionisation energies of transition metals' compounds (d⁰ and d¹⁰ halides and oxides, metallocenes and two carbonyls), ωB97M-V is off by a mean of 0.22 eV (2.3%), which passes the limit of 5% that was set beforehand, as do its trends."], "members": [{"member": "HfF2", "ωB97M-V": 8.05, "PBE0-D3(BJ)": 7.84, "r²SCAN-D4": 7.84, "B2GP-PLYP-D3(BJ)": 7.94, "CCSD(T)": 8.1}, {"member": "HfCpF2", "ωB97M-V": 6.81, "PBE0-D3(BJ)": 6.88, "r²SCAN-D4": 6.97, "B2GP-PLYP-D3(BJ)": 6.83, "CCSD(T)": 6.85}, {"member": "HfCp2F2", "ωB97M-V": 8.76, "PBE0-D3(BJ)": 8.47, "r²SCAN-D4": 8.3, "B2GP-PLYP-D3(BJ)": 8.61}], "agreement": {"margin": 0.05, "all methods": {"on_each_member's_sign": {"agree": 3, "disagree": 0}, "on_each_pair's_order": {"agree": 3, "disagree": 0}}, "PBE0-D3(BJ) against ωB97M-V": {"on_each_member's_sign": {"agree": 3, "disagree": 0}, "on_each_pair's_order": {"agree": 3, "disagree": 0}, "mean_difference": -0.143, "mean_absolute_difference_as_percent_of_the_mean_size": 2.4, "mean_absolute_difference_in_changes_between_members_as_percent_of_their_mean_size": 18.5}, "r²SCAN-D4 against ωB97M-V": {"on_each_member's_sign": {"agree": 3, "disagree": 0}, "on_each_pair's_order": {"agree": 3, "disagree": 0}, "mean_difference": -0.17, "mean_absolute_difference_as_percent_of_the_mean_size": 3.5, "mean_absolute_difference_in_changes_between_members_as_percent_of_their_mean_size": 31.8}, "B2GP-PLYP-D3(BJ) against ωB97M-V": {"on_each_member's_sign": {"agree": 3, "disagree": 0}, "on_each_pair's_order": {"agree": 3, "disagree": 0}, "mean_difference": -0.08, "mean_absolute_difference_as_percent_of_the_mean_size": 1.2, "mean_absolute_difference_in_changes_between_members_as_percent_of_their_mean_size": 8.7}, "CCSD(T) against ωB97M-V": {"on_each_member's_sign": {"agree": 2, "disagree": 0}, "on_each_pair's_order": {"agree": 1, "disagree": 0}, "mean_difference": 0.045, "mean_absolute_difference_as_percent_of_the_mean_size": 0.6, "mean_absolute_difference_in_changes_between_members_as_percent_of_their_mean_size": 0.8}}}, {"quantity": "the adiabatic ionisation energy, in eV", "methods_and_checks": ["Single points in PySCF, in a triple-zeta basis with diffuse functions (quadruple zeta for CCSD(T)), on ωB97X-D3(BJ) structures, with a shared spin–orbit shift and, unless the value is vertical, zero-point energy. A member may never have been made. Each ion has the lowest form that any start reached. Other isomers weren't searched for, and may lie lower. The check that follows covers only the members that are marked as within it. On 23 measured adiabatic ionisation energies of transition metals' compounds (small oxides, carbonyls, Cp compounds and three monofluorides), ωB97M-V is off by a mean of 0.22 eV (2.9%), which passes the limit of 5% that was set beforehand, as do its trends."], "members": [{"member": "HfF2", "ωB97M-V": 7.78, "PBE0-D3(BJ)": 7.52, "r²SCAN-D4": 7.48, "B2GP-PLYP-D3(BJ)": 7.68, "CCSD(T)": 7.86}, {"member": "HfCpF2", "ωB97M-V": 6.69, "PBE0-D3(BJ)": 6.74, "r²SCAN-D4": 6.82, "B2GP-PLYP-D3(BJ)": 6.73, "CCSD(T)": 6.76}, {"member": "HfCp2F2", "ωB97M-V": 8.39, "PBE0-D3(BJ)": 8.17, "r²SCAN-D4": 8.03, "B2GP-PLYP-D3(BJ)": 8.34}], "agreement": {"margin": 0.05, "all methods": {"on_each_member's_sign": {"agree": 3, "disagree": 0}, "on_each_pair's_order": {"agree": 3, "disagree": 0}}, "PBE0-D3(BJ) against ωB97M-V": {"on_each_member's_sign": {"agree": 3, "disagree": 0}, "on_each_pair's_order": {"agree": 3, "disagree": 0}, "mean_difference": -0.143, "mean_absolute_difference_as_percent_of_the_mean_size": 2.3, "mean_absolute_difference_in_changes_between_members_as_percent_of_their_mean_size": 18.2}, "r²SCAN-D4 against ωB97M-V": {"on_each_member's_sign": {"agree": 3, "disagree": 0}, "on_each_pair's_order": {"agree": 3, "disagree": 0}, "mean_difference": -0.177, "mean_absolute_difference_as_percent_of_the_mean_size": 3.5, "mean_absolute_difference_in_changes_between_members_as_percent_of_their_mean_size": 28.8}, "B2GP-PLYP-D3(BJ) against ωB97M-V": {"on_each_member's_sign": {"agree": 3, "disagree": 0}, "on_each_pair's_order": {"agree": 3, "disagree": 0}, "mean_difference": -0.0367, "mean_absolute_difference_as_percent_of_the_mean_size": 0.8, "mean_absolute_difference_in_changes_between_members_as_percent_of_their_mean_size": 8.2}, "CCSD(T) against ωB97M-V": {"on_each_member's_sign": {"agree": 2, "disagree": 0}, "on_each_pair's_order": {"agree": 1, "disagree": 0}, "mean_difference": 0.075, "mean_absolute_difference_as_percent_of_the_mean_size": 1.0, "mean_absolute_difference_in_changes_between_members_as_percent_of_their_mean_size": 0.9}}}, {"quantity": "the adiabatic electron affinity, in eV", "methods_and_checks": ["Single points in PySCF, in a triple-zeta basis with diffuse functions (quadruple zeta for CCSD(T)), on ωB97X-D3(BJ) structures, with a shared spin–orbit shift and, unless the value is vertical, zero-point energy. A member may never have been made. Each ion has the lowest form that any start reached. Other isomers weren't searched for, and may lie lower. The check that follows covers only the members that are marked as within it. On 36 measured adiabatic electron affinities of transition metals' compounds (mostly oxides and carbonyls, with only two halides), ωB97M-V is off by a mean of 0.20 eV (9.8%), which passes the limit of 12% that was set beforehand, as do its trends."], "members": [{"member": "HfF2", "ωB97M-V": 0.79, "PBE0-D3(BJ)": 0.91, "r²SCAN-D4": 0.85, "B2GP-PLYP-D3(BJ)": 0.83, "CCSD(T)": 0.77}, {"member": "HfCpF2", "ωB97M-V": 0.47, "PBE0-D3(BJ)": 0.43, "r²SCAN-D4": 0.4, "B2GP-PLYP-D3(BJ)": 0.55, "CCSD(T)": 0.62}, {"member": "HfCp2F2", "note": "In ωB97M-V the anion lies above the neutral and a free electron, so it's at best metastable. HfCp2F2⁻ holds its electron so weakly that more diffuse functions might bind it markedly more.", "ωB97M-V": -0.27, "PBE0-D3(BJ)": -0.16, "r²SCAN-D4": -0.09, "B2GP-PLYP-D3(BJ)": -0.25}], "agreement": {"margin": 0.05, "all methods": {"on_each_member's_sign": {"agree": 3, "disagree": 0}, "on_each_pair's_order": {"agree": 3, "disagree": 0}}, "PBE0-D3(BJ) against ωB97M-V": {"on_each_member's_sign": {"agree": 3, "disagree": 0}, "on_each_pair's_order": {"agree": 3, "disagree": 0}, "mean_difference": 0.0633, "mean_absolute_difference_as_percent_of_the_mean_size": 17.6, "mean_absolute_difference_in_changes_between_members_as_percent_of_their_mean_size": 15.1}, "r²SCAN-D4 against ωB97M-V": {"on_each_member's_sign": {"agree": 3, "disagree": 0}, "on_each_pair's_order": {"agree": 3, "disagree": 0}, "mean_difference": 0.0567, "mean_absolute_difference_as_percent_of_the_mean_size": 20.3, "mean_absolute_difference_in_changes_between_members_as_percent_of_their_mean_size": 23.6}, "B2GP-PLYP-D3(BJ) against ωB97M-V": {"on_each_member's_sign": {"agree": 3, "disagree": 0}, "on_each_pair's_order": {"agree": 3, "disagree": 0}, "mean_difference": 0.0467, "mean_absolute_difference_as_percent_of_the_mean_size": 9.2, "mean_absolute_difference_in_changes_between_members_as_percent_of_their_mean_size": 5.7}, "CCSD(T) against ωB97M-V": {"on_each_member's_sign": {"agree": 2, "disagree": 0}, "on_each_pair's_order": {"agree": 1, "disagree": 0}, "mean_difference": 0.065, "mean_absolute_difference_as_percent_of_the_mean_size": 13.5, "mean_absolute_difference_in_changes_between_members_as_percent_of_their_mean_size": 53.1}}}, {"quantity": "the peak of the total cross section for ionisation by electrons, in Å²", "methods_and_checks": ["The binary-encounter-Bethe (BEB) model, on PySCF's Hartree–Fock orbitals with its threshold moved to DFT's ionisation energy, or on G₀W₀'s levels from ωB97X-D3(BJ). Both have core potentials beyond Ne. On 1 measured peak cross section of a transition metal's compound, BEB on Hartree–Fock's levels is off by 0.30 Å² (2.0%), but that is too few to judge."], "members": [{"member": "HfF2", "BEB on Hartree–Fock's levels": 6.18, "BEB on G₀W₀'s levels": 7.18}, {"member": "HfCpF2", "BEB on Hartree–Fock's levels": 15.7, "BEB on G₀W₀'s levels": 18.0}, {"member": "HfCp2F2", "BEB on Hartree–Fock's levels": 25.4, "BEB on G₀W₀'s levels": 29.4}], "agreement": {"BEB on G₀W₀'s levels against BEB on Hartree–Fock's levels": {"on_each_member's_sign": {"agree": 3, "disagree": 0}, "on_each_pair's_order": {"agree": 3, "disagree": 0}, "mean_difference": 2.43, "mean_absolute_difference_as_percent_of_the_mean_size": 15.4, "mean_absolute_difference_in_changes_between_members_as_percent_of_their_mean_size": 15.6}}}, {"quantity": "the mean static electronic polarisability, in Å³", "methods_and_checks": ["ωB97M-V without its VV10 term, in PySCF, with all electrons in x2c-TZVPPall and diffuse functions. The polarisability is the electronic part alone, from the dipole in small static fields. The check that follows covers only the members that are marked as within it. On 16 measured polarisabilities (of hydrides, halides, three metallocenes and OsO4), ωB97M-V is off by a mean of 0.31 Å³ (3.6%), which passes the limit of 6% that was set beforehand, as do its trends."], "members": [{"member": "HfF2", "ωB97M-V": 9.96}, {"member": "HfCpF2", "ωB97M-V": 13.7}, {"member": "HfCp2F2", "ωB97M-V": 20.1}]}]}